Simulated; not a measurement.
{"formula": "Ba2Au4Sn3Bi", "space_group": "P-4m2", "property": "Bader charges", "method": {"name": "r²SCAN, with Bader's analysis of the density", "program": "our DFT code", "known_error": "In our tests on over 100 crystals, our DFT code's and VASP's mean charges of an element differed by 0.01 e in the median, and by about 0.3 e at most, in perchlorates, where our DFT code's match a calculation with all the electrons."}, "notes": ["Sites are numbered by element in the order of the structure's list, and are given only where an element's atoms differ by 0.05 e or more.", "A Bader charge is not an oxidation state: in a salt it's usually smaller, and in an alloy it also counts how the atoms share the space.", "Our own script averages the atoms' charges, and gives any maximum of the density on a bond between two like atoms of a non-metal or metalloid to those atoms.", "Electrons between the atoms, as in an electride, count as an atom's unless the density has a maximum there.", "The values leave out spin–orbit coupling."], "values": {"mean_charges_e": {"Ba": 1.34, "Au": -0.92, "Sn": 0.3, "Bi": 0.11}, "charges_of_unlike_sites_e": {"Au1": -0.86, "Au2": -0.87, "Au3": -0.98, "Sn1": 0.21, "Sn2": 0.35}, "mean_basin_volumes_Å3": {"Ba": 27.5, "Au": 28.2, "Sn": 24.7, "Bi": 28.7}}, "structure": {"cell": {"a": 4.898, "c": 11.276}, "sites": [["Ba", "2g", 0, 0.5, 0.239], ["Au", "1a", 0, 0, 0], ["Au", "1b", 0.5, 0.5, 0], ["Au", "2g", 0, 0.5, 0.6386], ["Sn", "1c", 0.5, 0.5, 0.5], ["Sn", "2g", 0, 0.5, 0.8796], ["Bi", "1d", 0, 0, 0.5]], "relaxed_in": "r²SCAN", "starting_structure": "a calculated one from the Alexandria database"}, "ground_state": {"method": "r²SCAN", "program": "our DFT code", "energy_above_hull_meV_per_atom": 12, "magnetic_order": "none"}, "run_times": {"this_property": ["Our DFT code, r²SCAN single point with Bader charges (10 atoms, 294 k-points): 44 s on 4 vCPUs (AMD EPYC)."]}}